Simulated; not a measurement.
{"formula": "Sc3MgAg2", "space_group": "P4/mmm", "property": "Bader charges", "method": {"name": "r²SCAN, with Bader's analysis of the density", "program": "our DFT code", "known_error": "In our tests on over 100 crystals, our DFT code's and VASP's mean charges of an element differed by 0.01 e in the median, and by about 0.3 e at most, in perchlorates, where our DFT code's match a calculation with all the electrons."}, "notes": ["Sites are numbered by element in the order of the structure's list, and are given only where an element's atoms differ by 0.05 e or more.", "A Bader charge is not an oxidation state: in a salt it's usually smaller, and in an alloy it also counts how the atoms share the space.", "Our own script averages the atoms' charges, and gives any maximum of the density on a bond between two like atoms of a non-metal or metalloid to those atoms.", "Electrons between the atoms, as in an electride, count as an atom's unless the density has a maximum there."], "values": {"mean_charges_e": {"Sc": 1.36, "Mg": -0.36, "Ag": -1.87}, "charges_of_unlike_sites_e": {"Sc1": 1.54, "Sc2": 1.28}, "mean_basin_volumes_Å3": {"Sc": 14.0, "Mg": 23.3, "Ag": 30.6}}, "structure": {"cell": {"a": 3.445, "c": 10.655}, "sites": [["Sc", "1a", 0, 0, 0], ["Sc", "2g", 0, 0, 0.3156], ["Mg", "1d", 0.5, 0.5, 0.5], ["Ag", "2h", 0.5, 0.5, 0.1643]], "relaxed_in": "r²SCAN", "starting_structure": "a calculated one from the Alexandria database"}, "ground_state": {"method": "r²SCAN", "program": "our DFT code", "energy_above_hull_meV_per_atom": 10, "magnetic_order": "none"}, "run_times": {"this_property": ["Our DFT code, r²SCAN single point with Bader charges (6 atoms, 726 k-points): 15 s on 4 vCPUs (AMD EPYC)."]}}